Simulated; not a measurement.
{"formula": "Y6CoTe2", "space_group": "Amm2", "property": "electric field gradients and quadrupole couplings", "method": {"name": "r²SCAN+rVV10", "program": "dft", "known_error": "In our tests on 74 crystals, none a known magnet or with a U, 83 quadrupole couplings lay typically 10% from the measured ones, but small ones can be far off, and in four salts with nearly degenerate d orbitals Fe's Mössbauer splittings were mostly 1.6 to 3 times too large."}, "notes": ["The gradients are for atoms at rest. Vzz is the tensor's principal value of largest size. A coupling is the size of eQVzz/h, for the isotope's tabulated quadrupole moment Q (Stone, IAEA, INDC(NDS)-0833, 2021). A site's number counts its element's sites in the structure's order.", "Spin–orbit coupling is left out, which can move the gradients at and beside Te. In our tests it moved some heavy elements' by next to nothing, and Bi's in Bi₂Se₃ by over half.", "The gradients are those of the magnetic state, whose order, uneven filling of the orbitals or slight distortion can give a site a gradient or an asymmetry that the structure's symmetry forbids. Where it makes a site's atoms differ, the largest is given. An NQR line leaves out the hyperfine field of that order, which would split it.", "The remaining notes are on the crystal's structure and ground state.", "r²SCAN+rVV10 can give a metal moments that are too large, or that the real one lacks, and can choose the wrong order."], "caution": "Some of these results are doubtful; see the notes after them.", "structure": {"cell": {"a": 3.968, "b": 14.583, "c": 8.259}, "sites": [["Y", "2a", 0, 0, 0], ["Y", "2b", 0.5, 0, 0.3674], ["Y", "4d", 0, 0.2019, 0.4005], ["Y", "4e", 0.5, 0.1196, 0.7175], ["Co", "2a", 0, 0, 0.6199], ["Te", "4e", 0.5, 0.1663, 0.1014]], "relaxed_in": "r²SCAN+rVV10", "starting_structure": "a calculated one from the Alexandria database"}, "values": {"sites": {"Y1": {"Vzz_1e21_V_per_m2": -4.7, "asymmetry": 0.64}, "Y2": {"Vzz_1e21_V_per_m2": -4.77, "asymmetry": 0.13}, "Y3": {"Vzz_1e21_V_per_m2": -4.15, "asymmetry": 0.85}, "Y4": {"Vzz_1e21_V_per_m2": -5.76, "asymmetry": 0.39}, "Co": {"Vzz_1e21_V_per_m2": 5.03, "asymmetry": 0.75, "Vzz_axis": "along a", "isotope": "59Co", "quadrupole_coupling_size_MHz": 51.1, "highest_NQR_line_MHz": 10.3}, "Te": {"Vzz_1e21_V_per_m2": -9.96, "asymmetry": 0.25}}}, "ground_state": {"method": "r²SCAN+rVV10", "program": "dft", "energy_above_hull_meV_per_atom": 22, "magnetic_order": "antiferromagnetic"}, "notes_on_the_results": {"notes": ["By Löwdin's projections, Co's d orbitals hold 7.85 electrons, and dxy + dx²−y² − (dxz + dyz)/2 − dz² is +0.01, with z along the axis of Vzz. These counts move charge from anions to cations, so they compare only between sites with like neighbours, and to about 0.03 electron. A positive imbalance makes Vzz more positive, but uneven p orbitals, which aren't counted, often outweigh it.", "At Y1, Y2, Y3, Y4 and Te, a coarser mesh of k-points may change the gradient by up to a quarter, or by 0.04 × 10²¹ V/m² where it is small.", "Where the asymmetry is near 1, Vzz's sign and axis say little.", "The remaining notes are on the crystal's structure and ground state.", "The crystal's relaxation began in space group P-62m with 9 atoms in the primitive cell, and didn't keep that symmetry.", "Against the structure on which the magnetic orders were first compared, the lowest one's relaxation strains the crystal by up to 1.3% and shifts atoms by up to 0.14 Å."]}, "run_times": {"this_property": ["r²SCAN+rVV10 single point with electric field gradients, 5 runs (18 atoms, spin-polarised): from 7.0 min to 33 min (both of those: 198 k-points) on 16 vCPUs (AMD EPYC), summing to 91 min.", "r²SCAN+rVV10 single point with electric field gradients (18 atoms, 384 k-points, spin-polarised): 19 min on 32 vCPUs (Intel Xeon).", "r²SCAN+rVV10 single point with electric field gradients, with its SCF unconverged, 2 runs (18 atoms, 384 k-points, spin-polarised): 17 to 45 min each on 16 vCPUs (AMD EPYC).", "r²SCAN+rVV10 single point, 2 runs (18 atoms, 234 k-points, spin-polarised): 2.8 to 7.7 min each on 16 vCPUs (AMD EPYC).", "Together these used 54 vCPU-hours."]}}